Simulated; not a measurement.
{"formula": "CsK2", "space_group": "P6_3/mmc", "property": "surface energy and work function", "of": {"face": "(1 0 -1 1)", "termination": "half a plane of K, with 2 K at 0.57 Å beneath it as cut"}, "method": {"name": "r²SCAN on a slab", "program": "dft", "known_error": "In our r²SCAN tests, work functions were 0.2 eV too low on average and up to 0.7 (37 faces of 16 crystals), and five elements' mean surface energies within 21% of measurement; compounds' are untested."}, "notes": ["The surface stress is rough: in our test on one face of a metal, it went from 0.8 to 1.9 N/m with the mesh and the thickness.", "The cut leaves half of one plane on each side, and a face that ends in a whole plane can have very different values.", "The cut breaks 4.4 K–K (4.55 to 4.64 Å) and 1.9 Cs–Cs (5.64 Å) bonds per nm², for the two new faces together.", "The slab is bare and stoichiometric. A learned potential (PET-OMat) chose its cut and starting positions, from which r²SCAN relaxed it. A reconstruction may have been missed, and no other thickness was tried."], "caution": "Some of these results are doubtful; see the notes after them.", "values": {"surface_energy_J_per_m2": 0.11, "work_function_eV": 2.16, "tensile_surface_stress_averaged_over_directions_N_per_m": 0.1, "outer_atoms_move_out_from_slab_middle_A": {"K": -0.33}}, "structure": {"cell": {"a": 9.207, "c": 15.131}, "sites": [["Cs", "4f", "1/3", "2/3", 0.0623], ["K", "2a", 0, 0, 0], ["K", "6h", 0.8312, 0.6624, 0.25]], "relaxed_in": "r²SCAN", "starting_structure": "a measured one from the Crystallography Open Database", "slab": {"atoms": 48, "thickness_A": 14.1, "surface_cell": {"a": 17.71, "b": 18.41, "gamma": 105.1}}}, "ground_state": {"method": "r²SCAN", "program": "dft", "energy_above_hull_meV_per_atom": 1, "magnetic_order": "none"}, "notes_on_the_results": {"notes": ["The surface energy is so low that long-range dispersion forces, which r²SCAN lacks, may add much to it.", "The atoms of so soft a crystal can stay where the learned potential left them, with forces under the limit, so the outer atoms' moves are unsure.", "Another cut of this face gives 0.11 J/m², as the mean of its two sides.", "The remaining notes are on the crystal's structure and ground state.", "Its volume ends 6% larger than in the measured structure from which it began, which is beyond the usual error."]}, "run_times": {"this_property": ["The learned potential PET-OMat, first guess at the structure, which DFT may not use (12 atoms): 8 s on 4 vCPUs (AMD EPYC).", "The learned potential PET-OMat, screening and relaxations of candidate slabs, 3 runs (at most 112 atoms): from 25 s (1 face) to 2.8 min (12 faces) on 16 vCPUs (AMD EPYC), summing to 3.9 min.", "r²SCAN relaxation in a fixed cell, 8 runs (cell with vacuum, 4 steps): from 24 s (12 atoms, 16 k-points) to 4.8 min (48 atoms, 6 k-points) on 16 vCPUs (Intel Xeon), summing to 15 min.", "r²SCAN single point, 11 runs: from 11 s (12 atoms, 180 k-points) to 3.8 min (48 atoms, 12 k-points, cell with vacuum) on 16 vCPUs, summing to 18 min.", "r²SCAN single point, 2 runs (12 atoms, 36 k-points, cell with vacuum): 72 s to 1.7 min each on 4 vCPUs (Intel Xeon).", "Together these used 10 vCPU-hours.", "These runs were for 8 cuts of its faces together."]}}